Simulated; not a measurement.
{"formula": "MnAu2Zn8", "space_group": "Immm", "property": "Bader charges", "method": {"name": "r²SCAN, with Bader's analysis of the density", "program": "our DFT code", "known_error": "In our tests on over 100 crystals, our DFT code's and VASP's mean charges of an element differed by 0.01 e in the median, and by about 0.3 e at most, in perchlorates, where our DFT code's match a calculation with all the electrons."}, "notes": ["Sites are numbered by element in the order of the structure's list, and are given only where an element's atoms differ by 0.05 e or more.", "A Bader charge is not an oxidation state: in a salt it's usually smaller, and in an alloy it also counts how the atoms share the space.", "Our own script averages the atoms' charges, and gives any maximum of the density on a bond between two like atoms of a non-metal or metalloid to those atoms.", "Electrons between the atoms, as in an electride, count as an atom's unless the density has a maximum there.", "The values leave out spin–orbit coupling.", "The remaining notes are on the crystal's structure and ground state.", "r²SCAN can give a metal moments that are too large, or that the real one lacks, and can choose the wrong order."], "structure": {"cell": {"a": 4.267, "b": 7.128, "c": 10.911}, "sites": [["Mn", "2a", 0, 0, 0], ["Au", "4i", 0, 0, 0.2898], ["Zn", "4h", 0, 0.2052, 0.5], ["Zn", "4j", 0.5, 0, 0.1472], ["Zn", "8l", 0, 0.301, 0.137]], "relaxed_in": "r²SCAN", "starting_structure": "a calculated one from the Alexandria database"}, "values": {"mean_charges_e": {"Mn": 0.48, "Au": -0.99, "Zn": 0.19}, "charges_of_unlike_sites_e": {"Zn1": 0.13, "Zn2": 0.16, "Zn3": 0.23}, "mean_basin_volumes_Å3": {"Mn": 12.8, "Au": 21.6, "Zn": 13.8}}, "ground_state": {"method": "r²SCAN", "program": "our DFT code", "energy_above_hull_meV_per_atom": 27, "magnetic_order": "ferromagnetic"}, "run_times": {"this_property": ["Our DFT code, r²SCAN single point with Bader charges (11 atoms, 576 k-points, spin-polarised): 39 s on 16 vCPUs (AMD EPYC)."]}}